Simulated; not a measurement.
{"formula": "DyAu3Al7", "space_group": "R-3c", "property": "Mössbauer parameters", "of": {"nucleus": "197Au"}, "method": {"name": "r²SCAN", "program": "our DFT code", "known_error": "Those of linear gold(I) were 11 to 38% too small, and those of square-planar gold(III) up to 1.9 mm/s off, most of all where the measured one is near zero."}, "notes": ["Spin–orbit coupling is left out, which can move the gradients at and beside Au. In our tests it moved some heavy elements' by next to nothing, and Bi's in Bi₂Se₃ by over half.", "Where the asymmetry is near 1, the signs and Vzz's axis say little.", "The line was fitted to shifts from −1.47 to +2.45 mm/s, so one outside that range may be further off.", "The remaining notes are on the crystal's structure and ground state.", "Dy is calculated as trivalent, with its 4f electrons held in the core, so their moment and levels are left out. Its PAW file is pslibrary's, regenerated with an added f projector that was set by agreement with VASP.", "The ground state's values with spin–orbit coupling are our DFT code's without it, plus the changes that VASP finds in r²SCAN, since our DFT code can't add it with our PAW files that hold 4f electrons in the core."], "structure": {"cell": {"a": 8.048, "c": 20.946}, "sites": [["Dy", "6b", 0, 0, 0], ["Au", "18e", 0.3251, 0, 0.25], ["Al", "6a", 0, 0, 0.25], ["Al", "36f", 0.01, 0.205, 0.1371]], "relaxed_in": "r²SCAN", "starting_structure": "a measured one from the Crystallography Open Database"}, "values": {"sites": {"Au": {"isomer_shift_mm_per_s": null, "quadrupole_splitting_mm_per_s": -0.72, "Vzz_1e21_V_per_m2": -6.04, "asymmetry": 0.86, "Vzz_axis": "along c"}}}, "ground_state": {"method": "r²SCAN", "program": "our DFT code", "energy_above_hull_meV_per_atom": 0, "magnetic_order_without_4f_moments": "none"}, "notes_on_the_results": {"notes": ["The parameters are for atoms at rest. Velocities are for the γ ray of 77.3 keV. The splitting has the sign of eQVzz, for the ground level's tabulated quadrupole moment Q of +547 mb (Stone, IAEA, INDC(NDS)-0833, 2021).", "At Au the isomer shift comes out as +4.68 mm/s.", "At Au, a coarser mesh of k-points changes the quadrupole splitting by 0.05 mm/s.", "By Löwdin's projections in our DFT code, Au's d orbitals hold 9.49 electrons, and dxy + dx²−y² − (dxz + dyz)/2 − dz² is 0.00, with z along the axis of Vzz. These counts move charge from anions to cations, so they compare only between sites with like neighbours, and to about 0.03 electron. A positive imbalance makes Vzz more positive, but uneven p orbitals, which aren't counted, often outweigh it.", "The isomer shift is against a source in Pt, from the density at the nucleus by a straight line that is fitted to the measured shifts of 12 sites. It misses those by nearly a fifth of their range, so the shift isn't given as a value. Any hyperfine field from the 4f moments of Dy is left out."]}, "run_times": {"this_property": ["Our DFT code, r²SCAN single point with electric field gradients (22 atoms, 8×8×8 k-mesh): 97 s on 4 vCPUs (Intel Xeon).", "Our DFT code, r²SCAN single point with electric field gradients on a coarser k-mesh as a check (22 atoms, 6×6×6 k-mesh): 33 s on 4 vCPUs (Intel Xeon).", "Our DFT code, r²SCAN single point (22 atoms, 6×6×6 k-mesh): 17 s on 16 vCPUs (AMD EPYC).", "Together these used 13 vCPU-minutes."]}}